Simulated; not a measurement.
{"material": "amorphous Hf₅₄Al₄₆ oxynitride with 44% N", "nominal_atomic_percent": {"Al": 18.77, "Hf": 22.03, "N": 26.05, "O": 33.15}, "how_its_cells_were_made": "The learned potential PET-MAD-S 1.6 cooled 6 melts of about 100 atoms (starting temperature 4000 to 4300 K) at 89 to 95 K/ps, with its pressure corrected to DFT's, to 45% of their starting temperature, and then to 300 K in a few ps. VASP, in r²SCAN+rVV10 without spin, then relaxed each glass's atoms and volume at 0 K. Springs kept the hot anions from pairing. So fast a quench leaves more disorder than a real glass has, and the composition may really crystallise or unmix.", "cell": "Number 3 of 6. One cell's values scatter about the glass's.", "atoms_in_the_cell": {"Al": 18, "Hf": 22, "N": 26, "O": 32}, "structure": {"method": "A learned potential's quench, last relaxed in r²SCAN+rVV10 by our DFT code.", "cubic_cell_side_angstrom": 10.543, "positions_angstrom": {"Al": [[5.0, 6.32, 2.86], [0.52, 8.36, 4.55], [5.54, 2.74, 7.9], [7.47, 7.44, 2.69], [9.45, 6.16, 4.84], [7.26, 9.25, 9.99], [3.45, 1.08, 1.4], [5.4, 0.98, 9.74], [8.11, 4.52, 7.66], [8.69, 2.2, 2.75], [10.27, 1.89, 7.1], [9.0, 5.2, 1.79], [6.93, 2.16, 5.17], [7.56, 0.3, 7.48], [0.88, 3.8, 5.68], [1.23, 10.48, 9.06], [3.15, 4.83, 6.91], [3.34, 0.03, 7.03]], "Hf": [[2.33, 6.12, 4.27], [6.52, 0.2, 2.45], [8.63, 1.33, 10.53], [8.25, 7.35, 7.23], [2.68, 2.38, 8.98], [6.11, 8.59, 5.1], [1.38, 1.36, 4.3], [4.71, 8.01, 7.96], [9.04, 10.15, 4.95], [0.75, 10.45, 1.42], [0.89, 3.51, 1.42], [1.65, 7.59, 7.34], [4.18, 3.38, 3.84], [6.13, 5.37, 5.65], [3.4, 5.44, 9.68], [3.22, 9.22, 3.94], [0.1, 4.53, 9.08], [1.57, 6.74, 1.52], [9.79, 7.4, 10.18], [5.83, 3.37, 0.95], [4.42, 8.42, 0.98], [6.78, 6.31, 10.37]], "N": [[5.74, 8.2, 9.71], [1.42, 4.28, 7.38], [0.34, 10.07, 3.89], [3.33, 6.47, 7.85], [1.26, 1.37, 7.95], [5.97, 3.51, 4.66], [10.45, 2.3, 5.31], [3.92, 5.24, 5.26], [8.3, 5.52, 6.11], [7.31, 2.03, 1.49], [2.34, 9.29, 8.09], [2.13, 7.91, 5.36], [6.25, 6.78, 4.14], [6.19, 7.18, 6.9], [4.31, 1.17, 8.2], [8.4, 5.84, 8.95], [9.68, 7.94, 5.67], [1.81, 1.82, 2.28], [7.85, 1.12, 4.04], [5.13, 9.62, 3.59], [10.46, 5.62, 0.66], [5.92, 7.25, 1.6], [7.16, 0.33, 9.22], [3.41, 7.29, 2.91], [1.93, 4.05, 10.17], [3.07, 7.12, 0.14]], "O": [[7.4, 4.78, 1.1], [0.48, 5.33, 4.93], [4.98, 10.52, 0.7], [6.43, 4.18, 7.39], [8.55, 8.51, 8.96], [7.73, 9.02, 3.65], [4.75, 1.8, 2.61], [8.29, 7.32, 0.95], [6.65, 1.65, 6.78], [9.33, 3.24, 7.89], [1.92, 4.89, 2.53], [0.38, 6.69, 8.62], [4.1, 2.29, 0.18], [2.82, 0.34, 5.3], [4.59, 9.34, 6.41], [9.96, 2.95, 10.41], [2.41, 3.12, 4.88], [2.8, 9.89, 2.06], [7.48, 9.45, 6.35], [7.68, 9.92, 1.04], [9.61, 3.69, 2.56], [3.99, 3.77, 8.06], [0.69, 7.27, 3.22], [4.75, 4.62, 2.35], [9.22, 0.49, 6.89], [9.72, 1.07, 1.82], [10.26, 10.53, 10.07], [8.72, 6.22, 3.22], [2.17, 0.61, 10.47], [6.27, 2.64, 9.58], [5.25, 5.03, 10.21], [0.56, 8.44, 0.8]]}}, "density": {"method": "The volume that VASP's r²SCAN+rVV10 gave after the learned potential's quench.", "known_error": "It was 4% from the measured density (root mean square) in 45 oxide glasses and dense films.", "g_per_cm3": 7.49}, "thermal_conductivity": {"method": "Calculated by the harmonic theory of Allen and Feldman, in r²SCAN+rVV10 without spin, by our plane-wave PAW DFT code. That relaxed the cell's atoms again at its volume, to 0.003 eV/Å, and found its force constants by perturbation theory, at 500 eV and Γ. They were interpolated to 4×4×4 wavevectors, with the long-ranged forces of the Born charges. A mode's diffusivity sums its couplings to the others by the heat flux, and we gave that sum's delta function a Gaussian's standard deviation of 1.4 meV, which is four spacings of the lower half of the modes. The modes have Bose–Einstein statistics, and the structure is frozen at every temperature. Anharmonicity, the long free paths of sound waves, any electrons' heat and a film's interfaces are left out.", "known_error": "It usually reads low, and it failed its check on films. For about 55 bulk oxide glasses at room temperature, it gave a median 0.8 of the measured value, and 0.65 to 1.1 for eight in ten. About a quarter of those were measured as diffusivities, which we multiplied by our own heat capacities. For 19 oxide and nitride films the median was 0.8 too, but that range was 0.5 to 1.6, and it predicted the changes between one laboratory's films no better than assuming none. In–Zn and In–Ga–Zn oxides read 0.45 to 0.75, and no oxide of Hf or Zr could be checked. Other temperatures are nearly unchecked, and the cold values can be much lower still, as Si₃N₄'s was at 100 K.", "at_300_k_w_per_m_k": 0.818, "along_x_y_and_z_at_300_k_w_per_m_k": [0.809, 0.831, 0.814], "by_temperature_w_per_m_k": {"100 K": 0.369, "150 K": 0.523, "200 K": 0.649, "250 K": 0.746, "300 K": 0.818, "400 K": 0.912, "500 K": 0.966, "600 K": 0.999}}, "dielectric_response": {"method": "Perturbation theory in r²SCAN+rVV10 by our DFT code, on a shifted 2×2×2 mesh, with the ions' part from the harmonic modes at Γ. One soft mode can dominate that part in a cell.", "known_error": "These weren't themselves checked against measurements. In 356 oxide cells both constants were a median 2% above those of a method in VASP, whose static constant erred by about 25% against measured oxides. That one was 1.6 to 1.8 times too high for five of nine films with much La or Zr, and only 0.4 to 0.6 of the four highest measured constants, those of Nb₂O₅, SrTa₂O₆, LaLuO₃ and a bismuth borate.", "electronic_dielectric_constant": 4.94, "static_dielectric_constant": 24.3, "mean_born_charges_e": {"Al": 2.88, "Hf": 4.66, "N": -2.94, "O": -2.44}}, "run_times": ["r²SCAN+rVV10 relaxation, perturbation theory with a field and Allen–Feldman sums in our DFT code (98 atoms): 455 s on 16 vCPUs (AMD EPYC)."]}